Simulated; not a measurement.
{"formula": "Rb2KNiF6", "space_group": "I4/mmm", "property": "phonon spectrum", "method": {"name": "harmonic phonons by finite displacements in r²SCAN+U", "program": "Our DFT code for the forces and phonopy 4.13 for the interpolation, with our own scripts for the force constants and sums", "known_error": "In our tests of r²SCAN, 11 of 136 crystals with a measured structure had an imaginary mode, and in 7 crystals whose lowest mode was at 20i to 73i cm⁻¹, VASP's lay within 9 cm⁻¹ of it."}, "notes": ["The force constants are from frozen waves at 4 distinct wavevectors, on a superlattice that is at least 12 Å across.", "The LO–TO splitting is from Born charges and ε∞ found by perturbation theory in our DFT code with PBEsol+U, on the crystal as relaxed in PBEsol+U, with a U of 6.2 eV on Ni, so the longitudinal modes and the highest frequency are less sure than the rest.", "The optical frequencies at Γ are without the shift of the longitudinal modes.", "The zone's boundary is listed only where a wave doubles the cell.", "The dispersion's lines are in the reciprocal axes of the conventional cell, and run from Γ up to the wave that doubles the primitive cell. A point with * is interpolated, which is least sure for the lowest branches, and can make a real mode imaginary. At ζ = 0 the longitudinal modes have their shift for that direction. A mode with * that lies below the lowest calculated one may be the interpolation's own error.", "A negative frequency is an imaginary one.", "Wavevectors q are in the reciprocal axes of the conventional cell.", "The remaining notes are on the crystal's structure and ground state.", "In our tests on five chlorides and bromides, the gap in r²SCAN with a U was up to 1.5 eV too narrow. We have tested no fluoride, whose gap may be several eV too narrow.", "r²SCAN+U can choose the wrong magnetic order, or give one to a crystal that really has none.", "With a U, an order of the d orbitals can distort a crystal far more than it really does."], "caution": "Some of these results are doubtful; see the notes after them.", "structure": {"cell": {"a": 6.234, "c": 8.538}, "sites": [["Rb", "4d", 0, 0.5, 0.25], ["K", "2a", 0, 0, 0], ["Ni", "2b", 0, 0, 0.5], ["F", "4e", 0, 0, 0.2912], ["F", "8h", 0.2823, 0.2823, 0]], "relaxed_in": "r²SCAN+U (U = 2.4 eV on Ni)", "starting_structure": "a calculated one from the Materials Project"}, "values": {"has_imaginary_modes": true, "most_imaginary_frequency_cm-1": -29, "most_imaginary_at": "q = (1/2, 0, 1/2)", "highest_frequency_cm-1": 667, "optical_frequencies_at_gamma_cm-1": [-13, -13, 25, 71, 71, 72, 75, 79, 79, 166, 181, 181, 183, 184, 197, 197, 230, 256, 256, 297, 324, 324, 471, 478, 478, 568, 631], "highest_longitudinal_frequency_at_gamma_cm-1": 667, "frequencies_at_zone_boundary_cm-1": {"q = (1/2, 0, 1/2)": [-29, 33, 42, 60, 62, 63, 63, 68, 74, 95, 96, 126, 126, 176, 184, 186, 194, 204, 223, 229, 251, 266, 291, 318, 325, 473, 476, 506, 569, 647], "q = (1/2, 1/2, 0)": [21, 49, 54, 56, 57, 57, 59, 72, 76, 77, 78, 96, 180, 181, 184, 190, 205, 207, 217, 246, 269, 289, 298, 324, 334, 472, 479, 489, 568, 632], "q = (0, 0, 1)": [34, 53, 53, 53, 53, 53, 59, 59, 75, 75, 97, 102, 157, 184, 184, 185, 190, 200, 200, 246, 246, 250, 310, 324, 324, 480, 480, 486, 570, 640]}, "dispersion_cm-1": {"(ζ, 0, 0)": {"ζ = 0": [-13, -13, 0, 0, 0, 25, 71, 71, 72, 75, 79, 108, 166, 181, 183, 184, 197, 197, 209, 230, 256, 256, 297, 324, 324, 471, 478, 527, 568, 631], "ζ = 5/12*": [-34, 27, 29, 45, 56, 66, 66, 71, 75, 75, 96, 119, 135, 184, 185, 187, 192, 203, 224, 232, 252, 259, 299, 319, 325, 474, 478, 522, 570, 632], "ζ = 1/2*": [-30, 34, 36, 50, 59, 64, 64, 74, 77, 77, 97, 120, 132, 179, 185, 188, 192, 203, 226, 234, 251, 258, 301, 319, 326, 474, 478, 519, 570, 633], "ζ = 1": [34, 53, 53, 53, 53, 53, 59, 59, 75, 75, 97, 102, 157, 184, 184, 185, 190, 200, 200, 246, 246, 250, 310, 324, 324, 480, 480, 486, 570, 640]}, "(ζ, ζ, 0)": {"ζ = 0": [-13, -13, 0, 0, 0, 25, 71, 71, 72, 75, 79, 108, 166, 181, 183, 184, 197, 197, 209, 230, 256, 256, 297, 324, 324, 471, 478, 527, 568, 631], "ζ = 1/4*": [11, 28, 33, 38, 52, 57, 64, 69, 71, 74, 76, 125, 154, 181, 184, 186, 200, 200, 225, 243, 251, 262, 297, 324, 325, 472, 479, 516, 569, 631], "ζ = 1/2": [21, 49, 54, 56, 57, 57, 59, 72, 76, 77, 78, 96, 180, 181, 184, 190, 205, 207, 217, 246, 269, 289, 298, 324, 334, 472, 479, 489, 568, 632]}, "(0, 0, ζ)": {"ζ = 0": [-13, -13, 0, 0, 0, 25, 71, 71, 72, 79, 79, 107, 166, 181, 181, 183, 197, 197, 217, 230, 256, 256, 297, 324, 324, 471, 478, 478, 568, 667], "ζ = 1/2*": [28, 31, 31, 37, 37, 63, 69, 69, 71, 71, 74, 133, 152, 182, 182, 187, 188, 199, 199, 240, 251, 251, 298, 324, 324, 475, 478, 478, 570, 659], "ζ = 1": [34, 53, 53, 53, 53, 53, 59, 59, 75, 75, 97, 102, 157, 184, 184, 185, 190, 200, 200, 246, 246, 250, 310, 324, 324, 480, 480, 486, 570, 640]}}, "density_of_states": {"bin_width_cm-1": 40, "percent_of_modes": [6, 25, 8, 3, 14, 9, 8, 4, 6, 0, 0, 6, 4, 0, 3, 1, 2], "percent_imaginary": 0.8}, "mean_frequency_cm-1": null, "zero_point_energy_meV_per_atom": null, "vibrational_entropy_J_per_K_mol_atoms": null, "isochoric_heat_capacity_J_per_K_mol_atoms": null}, "ground_state": {"method": "r²SCAN+U", "program": "our DFT code", "energy_above_hull_meV_per_atom": 0, "magnetic_order": "ferromagnetic", "kind_of_order_is_decided_in_this_method": false}, "notes_on_the_results": {"notes": ["There are imaginary modes at 2 of the 4 wavevectors that were calculated. The lowest calculated mode is 29i cm⁻¹ at q = (1/2, 0, 1/2). It has 49% of its kinetic energy on F and 43% on Rb, and moves the atoms mostly perpendicular to c. F moves furthest. So the crystal would distort at 0 K, unless zero-point motion prevents it. Heat can make such a structure stable, which harmonic phonons can't show.", "The sums over the modes don't count as values, since they need every mode to be real. With every imaginary mode, which is 0.8% of all, taken as a real one of the same size, the sums over the zone give a mean frequency of 215 cm⁻¹, a zero-point energy of 39.9 meV per atom, and at 298 K an entropy of 34.5 and a heat capacity of 22.1 J/(K·mol of atoms). The lowest gap in the spectrum runs from 310 to 318 cm⁻¹.", "The forces are those of its calculated ferromagnetic order at 0 K.", "Its d or f orbitals are ordered, and how its modes split depends on which of their states the search found.", "The remaining notes are on the crystal's structure and ground state.", "The crystal's relaxation began in space group Fm-3m with 10 atoms in the primitive cell, and didn't keep that symmetry.", "The magnetic order is undecided, since the lowest states are too close to rank with confidence."]}, "run_times": {"this_property": ["Our DFT code, r²SCAN+U single point (10 atoms, 128 k-points, spin-polarised): 19 s on 4 vCPUs (AMD EPYC).", "Our DFT code, r²SCAN+U single point, 30 runs (spin-polarised): from 16 s (10 atoms, 128 k-points) to 50 s (20 atoms, 64 k-points) on 16 vCPUs (AMD EPYC), summing to 16 min.", "Our DFT code, PBEsol+U single point, 5 runs (10 atoms, spin-polarised): from 6 s (3×3×3 k-mesh, light settings) to 12 s (6×6×6 k-mesh) on 4 vCPUs (AMD EPYC), summing to 40 s.", "Our DFT code, PBEsol+U search for the lowest filling of the orbitals, 2 runs (10 atoms, 16 k-points, spin-polarised, light settings): 4 to 13 s each on 4 vCPUs (AMD EPYC).", "Our DFT code, PBEsol+U relaxation (10 atoms, 75 k-points, spin-polarised, 6 steps): 14 s on 4 vCPUs (AMD EPYC).", "Our DFT code, PBEsol+U single point with band energies, 3 runs (10 atoms, 6×6×6 k-mesh, spin-polarised): from 13 s (bands at 23 k-points) to 17 s (bands at 59 k-points) on 4 vCPUs (AMD EPYC), summing to 43 s.", "Our DFT code, PBEsol+U DFPT permittivity and Born charges with their ground state (10 atoms, 5×5×5 k-mesh, further k-points of its own for the field's response, spin-polarised): 20 s on 16 vCPUs (AMD EPYC).", "phonopy, phonon spectrum and thermal properties from given force constants (10 atoms): 3 s on 4 vCPUs (AMD EPYC).", "phonopy, phonon density of states from given force constants (10 atoms): 2 s on 4 vCPUs (AMD EPYC).", "phonopy, phonon dispersion from given force constants (10 atoms): 1 s on 4 vCPUs (AMD EPYC).", "Together these used 4.4 vCPU-hours."]}}